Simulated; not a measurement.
{"material": "A free film of polar orthorhombic (Pca2₁) HfO2 with (100) faces, 6 layers of cations thick, with its lattice free, bare", "series": ["A free film of polar orthorhombic (Pca2₁) HfO2 with (100) faces, 6 layers of cations thick, bare. What changes is the strain.", "A free film of HfO2 with faces that come from the fluorite cube's {100}, 6 layers of cations thick, with its lattice free, bare. What changes is the phase and its face.", "A free film of a compound in the phase polar orthorhombic (Pca2₁) with (100) faces, 6 layers of cations thick, with its lattice free, bare. What changes is the compound.", "A free film of polar orthorhombic (Pca2₁) HfO2 with (100) faces, with its lattice free, bare. What changes is the thickness."], "method": "Plane-wave PAW DFT in VASP 6.6.1, with static nuclei and a 600 eV cutoff, on a neutral periodic film of Hf12O24 with 14 Å of vacuum and a dipole correction. It was cut from the crystal's r²SCAN+rVV10 structure (indexed on a cell of 5.225, 5.015 and 5.038 Å at 90.0°, 90.0° and 90.0°), with a face of 5.015 × 5.038 Å at 90.0°. Energies are on a 2×2 k-mesh that is shifted off Γ. Levels are on a 2×2 one with Γ, which can miss a band's edge, and so are HSE06's energies, as differences from r²SCAN+rVV10's. One-shot HSE06 is HSE06's energy and levels on r²SCAN+rVV10's orbitals, without self-consistency. There is no vibrational energy, substrate or electrode. It began as the film that was found at that lattice with the help of the learned potential PET-MAD, whose search is in its own record, and r²SCAN+rVV10 then relaxed its atoms and its face's cell, with steps from PET-MAD. Areas are those before that, and its bonds are compared with the crystal's with that strain undone. That ended out of its phase, so it also freed 1 other form from that lattice. This one ended lowest, and came from the first start. Every atom was free, with no symmetry. The other functionals' values are single points on that structure and on its crystal's. By our own marks, a film keeps its phase if at most a twentieth of its middle layers' bonds break, as few are new, and as vectors they lie within 0.35 Å of the crystal's on average. A bond that moves by over 1.2 Å counts as broken.", "known_errors": ["r²SCAN+rVV10's bare surface energies, as means over Wulff shapes, against 17 measured on oxides, nearly all by calorimetry on powders: 28% off on average (our mark is 25%), and 7 are too large in size; the changes between them are 79% off (mark 50%), and 37 of 49 go the right way. This missed our marks. The measurements disagree too: monoclinic ZrO2 has 3.45 J/m² by its heat of solution (Radha et al., 2009), and 1.93 by that of adsorbing water (Drazin and Castro, 2015).", "r²SCAN+rVV10's shifts of the outer atoms, against 18 from diffraction on TiO2, Al2O3, MgO and ZnO: 64% off on average (our mark is 40%), and 12 are too large in size; 16 of 18 have the right sign. This missed our marks.", "The crystals' ionisation energies in HSE06, one-shot or self-consistent, against 9 from photoemission on oxides and GaN: 7% off on average (our mark is 10%), and 3 are too large in size; the changes between them are 71% off (mark 50%), and 24 of 27 go the right way. This missed our marks.", "A search with twice the effort, from another seed, found a lower form, by over 0.02 J/m², in 0 of 40 bare films that keep their phase. The largest gain was 0.00 J/m², or 0% of their mean surface energy.", "The records give the forms so found, but a film with no such start may have missed as much.", "In PBEsol, Quantum ESPRESSO's energies for each area differ from VASP's by 1.1% on average, in 82 of our bare films.", "On average over the 348 of our bare HfO2 films that had both, one-shot HSE06 differs from self-consistent HSE06 by 0.3% in the energy for each area, +0.05 eV (+0.6%) in the ionisation energy and +0.13 eV (+2.5%) in the gap.", "Another code, our DFT code, with its own PAW files, puts the polar, antipolar and tetragonal crystals' r²SCAN+rVV10 energies over the monoclinic's within 2.1 meV per cation of VASP's, and within 3.5%."], "doubts": ["Some of these results are doubtful; see the notes after them."], "thickness_at_the_crystal's_density_nm": 1.57, "r²SCAN+rVV10_phase": "Of the 42 bonds that its middle has as cut, it has broken 4, and it has made 2 new. As vectors they lie 0.48 Å from the crystal's. The coordination there is 6.7. So it has left its phase, as it was cut. Of the compound's crystals that we calculated, each turned and strained to fit, the nearest to its middle is polar orthorhombic (Pmn2₁), with the atoms a root-mean-square 0.02 Å off, and the next is tetragonal (P4₂/nmc), at 0.29 Å.", "energies": {"about": "The film's energy over that of its crystal, for the area of its two faces, so it's their mean.", "excess_energy_J_per_m2": {"r²SCAN+rVV10": 1.538, "r²SCAN": 1.264, "PBEsol": 1.18, "LDA": 1.422, "one-shot HSE06": 1.099, "HSE06": 1.094, "spread_as_percent_of_the_main_value": 29}, "the_compound's_usual_phase": "monoclinic (P2₁/c)", "the_film's_energy_over_that_phase's_crystal_meV_per_cation": {"r²SCAN+rVV10": 449.1, "r²SCAN": 393.9, "PBEsol": 370.0, "LDA": 422.4, "one-shot HSE06": 360.8, "HSE06": 360.0}, "its_own_crystal's_part_of_that_meV_per_cation": {"r²SCAN+rVV10": 44.8, "r²SCAN": 61.7, "PBEsol": 60.0, "LDA": 48.6, "one-shot HSE06": 71.9, "HSE06": 72.4}}, "r²SCAN+rVV10_stress": {"principal_strains_percent": [7.83, -6.21], "energy_gained_by_freeing_the_lattice_meV_per_cation": 117.8}, "levels_eV": {"the_top's_vacuum_over_the_bottom's": {"r²SCAN+rVV10": 0.0, "r²SCAN": 0.0, "PBEsol": 0.0, "LDA": 0.0, "HSE06": 0.0}, "about_the_edges": "Against the vacuum beside each face. The film's own edges are its last filled and first empty levels, wherever in the film they lie. The levels' k-mesh misses the film's lowest empty level, so its electron affinity and gap aren't given.", "the_film's_own_edges": {"r²SCAN+rVV10": {"top": {"ionisation_energy": 8.49}, "bottom": {"ionisation_energy": 8.49}}, "one-shot HSE06": {"top": {"ionisation_energy": 9.28}, "bottom": {"ionisation_energy": 9.28}}, "HSE06": {"top": {"ionisation_energy": 9.26}, "bottom": {"ionisation_energy": 9.26}}}}, "r²SCAN+rVV10_structure": {"about": "Coordinations are Hoppe's effective ones, with their weighted bond lengths. An anion's charge is Bader's, with its hydrogens'. A face's anions are those down to 1.2 Å under its outer layer of cations.", "space_group_within_0.05_A": "Pmn2_1", "its_cut_leaves_two_like_faces": true, "the_crystal": {"coordination": 6.8, "bond_A": 2.131, "bader_charge_e": 2.66, "anions": ["4 O on 3 cations at 2.10 Å, -1.32 e", "4 O on 4 cations at 2.17 Å, -1.34 e"]}, "layers_of_cations_from_the_top": {"coordination": [5.2, 6.3, 6.7, 6.7, 6.3, 5.2], "bond_A": [2.063, 2.112, 2.125, 2.125, 2.112, 2.063], "bader_charge_e": [2.6, 2.64, 2.65, 2.65, 2.64, 2.6]}, "spacings_between_them_A": [2.436, 2.727, 2.427, 2.727, 2.436], "their_changes_from_the_crystal's_percent": [-6.7, 4.4, -7.1, 4.4, -6.7], "each_face's_anions_and_any_foreign_ones_inside": {"top": ["2 O on 2 cations at 1.97 Å, -1.24 e", "2 O on 4 cations at 2.20 Å, -1.36 e"], "bottom": ["2 O on 2 cations at 1.97 Å, -1.24 e", "2 O on 4 cations at 2.20 Å, -1.36 e"]}, "cell_A": [[5.067, 0.352, 0.0], [0.354, 5.067, 0.0], [0.0, 0.0, 28.9]], "fractional_positions": {"O": "0.9832 0.5159 0.7571; 0.4832 0.0160 0.7571; 0.4836 0.5164 0.6922; 0.9836 0.0164 0.6922; 0.9869 0.5197 0.6658; 0.4870 0.0197 0.6658; 0.5599 0.5927 0.6019; 0.0599 0.0926 0.6019; 0.5627 0.0955 0.5764; 0.0627 0.5955 0.5764; 0.4826 0.5153 0.5102; 0.9826 0.0153 0.5102; 0.9826 0.5153 0.4898; 0.4826 0.0153 0.4898; 0.0627 0.0955 0.4236; 0.5627 0.5955 0.4236; 0.0599 0.5926 0.3981; 0.5599 0.0927 0.3981; 0.4869 0.5197 0.3342; 0.9869 0.0197 0.3342; 0.9836 0.5163 0.3078; 0.4836 0.0163 0.3078; 0.9831 0.0159 0.2429; 0.4831 0.5159 0.2429", "Hf": "0.2336 0.2663 0.7207; 0.7336 0.7663 0.7206; 0.7318 0.2646 0.6363; 0.2319 0.7646 0.6363; 0.7297 0.7625 0.5420; 0.2297 0.2625 0.5420; 0.2297 0.7625 0.4580; 0.7297 0.2625 0.4580; 0.7318 0.7646 0.3637; 0.2318 0.2646 0.3637; 0.7335 0.2663 0.2793; 0.2335 0.7663 0.2793"}}, "notes_on_the_results": {"doubts": ["This film has left the phase that it was cut from, so its values are those of what it became, and its energy for each area isn't that phase's surface energy. "]}, "run_times": ["a crystal's r²SCAN+rVV10 relaxation in VASP, with steps from PET-MAD, 6 runs (12 atoms): 264 to 519 s each on 8 vCPUs (AMD EPYC).", "a search of the faces with the learned potential PET-MAD, 2 runs (36 atoms): 100 to 260 s each on 16 vCPUs (AMD EPYC, Intel Xeon).", "a film's r²SCAN+rVV10 relaxation in VASP, with steps from PET-MAD, 4 runs (36 atoms): 567 to 2,190 s each on 16 vCPUs (AMD EPYC, Intel Xeon).", "relaxations with the learned potential PET-MAD, 2 runs (36 atoms): 35 to 57 s each on 8 vCPUs (AMD EPYC, Intel Xeon).", "a film's single points in VASP, in r²SCAN+rVV10, r²SCAN, PBEsol and the LDA, with Bader's charges by critic2 (36 atoms): 653 s on 16 vCPUs (AMD EPYC).", "a film's one-shot HSE06 single point in VASP, after one in r²SCAN+rVV10 (36 atoms): 449 s on 16 vCPUs (AMD EPYC).", "a film's HSE06 single point in VASP, after one in r²SCAN+rVV10 (36 atoms): 1,313 s on 32 vCPUs (Intel Xeon).", "a crystal's single points in VASP, in r²SCAN+rVV10, r²SCAN, PBEsol and the LDA, with Bader's charges by critic2, 2 runs (12 atoms): 174 to 257 s each on 8 vCPUs (AMD EPYC).", "a crystal's one-shot HSE06 single point in VASP, after one in r²SCAN+rVV10, 3 runs (12 atoms): 95 to 135 s each on 8 vCPUs (AMD EPYC).", "a crystal's HSE06 single point in VASP, after one in r²SCAN+rVV10 (12 atoms): 544 s on 16 vCPUs (AMD EPYC).", "a crystal's HSE06 single point in VASP, after one in r²SCAN+rVV10, 2 runs (12 atoms): 583 to 599 s each on 32 vCPUs (AMD EPYC).", "a crystal's r²SCAN+rVV10 relaxation in VASP, with steps from PET-MAD, 3 runs (12 to 24 atoms): 415 to 482 s each on 16 vCPUs (AMD EPYC).", "a crystal's single points in VASP, in r²SCAN+rVV10, r²SCAN, PBEsol and the LDA, with Bader's charges by critic2 (12 atoms): 176 s on 16 vCPUs (AMD EPYC)."]}